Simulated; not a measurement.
{"formula": "Ba8CuAu3", "space_group": "R-3m", "property": "relaxed structure and formation energy", "method": {"name": "r²SCAN+rVV10", "program": "dft", "known_error": "On layered crystals in our tests, it missed measured formation enthalpies by 0.08 eV per atom and volumes by 1.9% on average. Its competing phases and elements may have used any of our builds. Put on one zero, their energies agreed within 0.13 meV per atom in nine of ten, but about one magnetic run in fifty ended in another state."}, "notes": ["A learned potential took the relaxation's first steps, and DFT finished it. No distortion of lower symmetry was looked for, except any that an order of spins or orbitals brings, so the crystal may be unstable against one.", "The values with spin–orbit coupling rest on a further run, with no atom moved and the spins started along c. All the others leave it out.", "The hull is built from a list of measured and predicted phases of these elements, in the same method. Most of those were relaxed by a learned potential and then loosely by DFT, which in a few left the potential's cell as it was.", "In our tests the cohesive energies of 22 transition metals missed by 0.4 eV per atom on average, and a compound carries its elements' errors in proportion.", "The states at the Fermi level are averaged over about 0.1 eV.", "A label such as Ba1 counts that element's sites, in the structure's order.", "The formation energy is relative to bcc Ba, fcc Cu and fcc Au.", "Our list of phases has no other structure of this formula, so none was compared.", "r²SCAN+rVV10 can give a metal moments that are too large, or that the real one lacks, and can choose the wrong order."], "caution": "Some of these results are doubtful; see the notes after them.", "structure": {"cell": {"a": 9.404, "c": 22.374}, "sites": [["Ba", "6c", 0, 0, 0.2528], ["Ba", "18h", 0.1656, 0.8344, 0.0788], ["Cu", "3a", 0, 0, 0], ["Au", "9e", 0.5, 0, 0]], "relaxed_in": "r²SCAN+rVV10", "before_relaxation": {"source": "a calculated one from the Alexandria database", "space_group": "R-3m", "cell": {"a": 9.601, "c": 22.698}, "sites": [["Ba", "6c", 0, 0, 0.2549], ["Ba", "18h", 0.1653, 0.8347, 0.0779], ["Cu", "3a", 0, 0, 0], ["Au", "9e", 0.5, 0, 0]]}}, "values": {"formation_energy_eV_per_atom": -0.36, "energy_above_hull_meV_per_atom": 38, "cohesive_energy_eV_per_atom": 3.14, "band_gap_eV": 0.0, "states_at_fermi_level_per_eV_per_atom": 0.82, "unenhanced_sommerfeld_coefficient_mJ_per_K2_per_mol_of_atoms": 1.93, "density_g_per_cm3": 5.1, "volume_Å3_per_atom": 47.6, "magnetic_order": "ferromagnetic", "kind_of_order_is_decided_in_this_method": false, "net_moment_μB_per_formula_unit": 0.71, "formation_energy_with_spin_orbit_eV_per_atom": -0.358, "band_gap_with_spin_orbit_eV": 0.0, "dimensions_of_bonding": 2, "is_polar": false, "nearest_neighbours_Å": {"Ba–Cu": 3.22, "Ba–Au": 3.24}, "neighbours": {"Ba1": "3 Au at 3.26 Å", "Ba2": "1 Cu at 3.22 Å and 2 Au at 3.24 Å", "Cu": "6 Ba at 3.22 Å [octahedron]", "Au": "6 Ba (4 at 3.24 and 2 at 3.26 Å) [octahedron, angles 86 to 94°]"}, "lowest_mixture_of_other_formulas": [{"formula": "Ba3Au", "space_group": "P6_322", "share_of_atoms": 0.556, "formation_energy_eV_per_atom": -0.397, "structure_is_from": "our own calculations"}, {"formula": "Ba3Au2", "space_group": "R-3", "share_of_atoms": 0.278, "formation_energy_eV_per_atom": -0.629, "structure_is_from": "the Materials Project"}, {"formula": "BaCu", "space_group": "P6_3/mmc", "share_of_atoms": 0.167, "formation_energy_eV_per_atom": -0.016, "structure_is_from": "the Materials Project"}], "energy_above_that_mixture_meV_per_atom": 38}, "notes_on_the_results": {"notes": ["The strongest bonds, judged by their lengths, form layers, and the shortest contact between those is Ba–Ba at 4.74 Å.", "The relaxed crystal is itself among the listed phases, one from Alexandria.", "The magnetic order is undecided, since no order with opposed spins was tried.", "Its states at the Fermi level have no value with spin–orbit coupling, since the ground state and the further runs with it and without it don't all have the same net moment, which may or may not be the coupling's doing."]}, "run_times": {"relaxation_and_ground_state": ["The learned potential PET-MAD, first guess at the structure, which DFT may not use (12 atoms): 12 s on 4 vCPUs (AMD EPYC).", "r²SCAN+rVV10 single point, 2 runs (12 atoms): 14 s (4×4×4 k-mesh, light settings) and 39 s (16 k-points, spin-polarised) on 4 vCPUs (AMD EPYC).", "r²SCAN+rVV10 single point, 2 runs (12 atoms, 4×4×4 k-mesh, spin-polarised, light settings): 8 to 12 s each on 16 vCPUs (AMD EPYC).", "r²SCAN+rVV10 relaxation, 4 runs (12 atoms): from 16 s (4×4×4 k-mesh, 5 steps) to 48 s (196 k-points, spin-polarised, 2 steps) on 16 vCPUs (AMD EPYC), summing to 1.7 min.", "r²SCAN+rVV10 single point with band energies (12 atoms, 196 k-points, bands at 60 k-points, spin-polarised): 51 s on 16 vCPUs (AMD EPYC).", "r²SCAN+rVV10 single point with density of states (12 atoms, 50 k-points, 400-point k-mesh for the density of states, spin-polarised): 26 s on 16 vCPUs (AMD EPYC).", "r²SCAN+rVV10+SOC single point with density of states (12 atoms, 50 k-points, 400-point k-mesh for the density of states): 1.9 min on 16 vCPUs (AMD EPYC).", "Together these used 89 vCPU-minutes."]}}